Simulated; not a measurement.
{"formula": "KTl2SbF6", "space_group": "P2_1/c", "property": "relaxed structure and formation energy", "method": {"name": "r²SCAN", "program": "our DFT code", "known_error": "On oxides and halides in our tests, it missed measured formation enthalpies by 0.07 eV per atom and volumes by 1% on average. Its competing phases and elements may have used any of our builds. Put on one zero, their energies agreed within 0.13 meV per atom in nine of ten, but about one magnetic run in fifty ended in another state."}, "notes": ["The values with spin–orbit coupling rest on a further run, with no atom moved. All the others leave it out. In our tests on six compounds, our DFT code and VASP differed by 0.01 eV per atom on average in the coupling's effect on the formation energy.", "The hull is built from a list of measured and predicted phases of these elements, in the same method. Most of those were relaxed by a learned potential and then loosely by DFT, which in a few left the potential's cell as it was.", "Without spin–orbit coupling, which lowers free atoms of Tl, Pb, Bi and Po, the cohesive energy is too high.", "A label such as F1 counts that element's sites, in the structure's order.", "The formation energy is relative to bcc K, hcp Tl, rhombohedral Sb and F₂ molecules.", "Our list of phases has no other structure of this formula, so none was compared.", "Without spin–orbit coupling, the gap in r²SCAN of a halide of Tl or Pb is typically about 10% too narrow.", "With spin–orbit coupling a gap in r²SCAN is usually too narrow, so it needn't be nearer the real one than the gap without."], "values": {"formation_energy_eV_per_atom": -2.312, "energy_above_hull_meV_per_atom": 94, "cohesive_energy_eV_per_atom": 3.6, "band_gap_eV": 3.46, "gap_is_direct": false, "least_direct_gap_eV": 3.55, "density_g_per_cm3": 5.71, "volume_Å3_per_atom": 19.88, "magnetic_order": "none", "formation_energy_with_spin_orbit_eV_per_atom": -2.268, "band_gap_with_spin_orbit_eV": 3.23, "least_direct_gap_with_spin_orbit_eV": 3.31, "dimensions_of_bonding": 3, "is_polar": false, "nearest_neighbours_Å": {"Sb–F": 2.2, "K–F": 2.61, "Tl–F": 2.74}, "neighbours": {"K": "6 F (2 at 2.61, 2 at 2.62 and 2 at 2.64 Å) [KF₆ octahedron, angles 82 to 98°]", "Tl": "6 F at 2.74 to 2.97 Å [2 more F at 3.42 to 3.49 Å]", "Sb": "6 F (2 at 2.20 and 4 at 2.21 Å) [SbF₆ octahedron, angles 87 to 93°]", "F1": "1 Sb at 2.21 Å, 1 K at 2.61 Å and 2 Tl at 2.74 and 2.93 Å", "F2": "1 Sb at 2.20 Å, 1 K at 2.64 Å and 2 Tl at 2.84 and 2.97 Å", "F3": "1 Sb at 2.21 Å, 1 K at 2.62 Å and 2 Tl at 2.74 and 2.83 Å"}, "shortest_distances_of_other_pairs_Å": {"K–Tl": 3.8, "Tl–Sb": 3.85}, "lowest_mixture_of_other_formulas": [{"formula": "K2SbF5", "space_group": "Cmcm", "share_of_atoms": 0.4, "formation_energy_eV_per_atom": -2.828, "structure_is_from": "the Materials Project"}, {"formula": "Tl2SbF5", "space_group": "Cmcm", "share_of_atoms": 0.4, "formation_energy_eV_per_atom": -2.247, "structure_is_from": "the Materials Project"}, {"formula": "TlF", "space_group": "Pbcm", "share_of_atoms": 0.2, "formation_energy_eV_per_atom": -1.882, "structure_is_from": "the Materials Project"}], "energy_above_that_mixture_meV_per_atom": 94}, "structure": {"cell": {"a": 6.347, "b": 6.769, "c": 11.167, "beta": 124.02}, "sites": [["K", "2a", 0, 0, 0], ["Tl", "4e", 0.2293, 0.0443, 0.7401], ["Sb", "2d", 0.5, 0, 0.5], ["F", "4e", 0.1778, 0.1676, 0.4737], ["F", "4e", 0.2571, 0.7362, 0.4371], ["F", "4e", 0.3644, 0.052, 0.2722]], "relaxed_in": "r²SCAN", "before_relaxation": {"source": "a calculated one from the Alexandria database", "space_group": "P2_1/c", "cell": {"a": 6.548, "b": 6.771, "c": 11.43, "beta": 124.63}, "sites": [["K", "2a", 0, 0, 0], ["Tl", "4e", 0.2391, 0.0388, 0.7488], ["Sb", "2d", 0.5, 0, 0.5], ["F", "4e", 0.1762, 0.1751, 0.4558], ["F", "4e", 0.2737, 0.7268, 0.4429], ["F", "4e", 0.374, 0.0407, 0.2749]]}}, "notes_on_the_results": {"notes": ["DFT reaches this structure both by itself and after a learned potential has taken the relaxation's first steps. No distortion of lower symmetry was looked for, except any that an order of spins or orbitals brings, so the crystal may be unstable against one.", "Through its 6 F, Tl shares edges with 1 Tl and 2 Sb, and corners with 4 Tl (Tl–F–Tl 103 to 117°) and 2 Sb. Through its 6 F, Sb shares edges with 4 Tl, and corners with 4 Tl. That count leaves out K.", "No moments survive from a start with parallel spins.", "The band gap is indirect, from Γ to a point near k = (0.49, 0.48, −0.01). The least direct gap lies at a point near k = (0.16, 0.2, −0.18). Here k is in the reciprocal axes of the conventional cell."]}, "run_times": {"relaxation_and_ground_state": ["The learned potential PET-MAD, first guess at the structure, which DFT may not use (20 atoms): 27 s on 4 vCPUs (Intel Xeon).", "Our DFT code, r²SCAN single point, 3 runs (20 atoms): from 16 s (18 k-points) to 32 s (24 k-points, spin-polarised) on 4 vCPUs (Intel Xeon), summing to 80 s.", "Our DFT code, r²SCAN single point (20 atoms, 96 k-points): 15 s on 16 vCPUs (Intel Xeon).", "Our DFT code, r²SCAN relaxation, 3 runs (20 atoms): from 9 s (18 k-points, 4 steps) to 29 s (24 k-points, 7 steps) on 16 vCPUs (Intel Xeon), summing to 48 s.", "Our DFT code, r²SCAN single point with band energies, 3 runs (20 atoms, 24 k-points): from 14 s (bands at 51 k-points) to 20 s (bands at 79 k-points) on 16 vCPUs (Intel Xeon), summing to 52 s.", "Our DFT code, r²SCAN single point with band energies (20 atoms, 24 k-points, bands at 17 k-points): 27 s on 4 vCPUs (Intel Xeon).", "Our DFT code, r²SCAN+SOC single point with band energies, 2 runs (20 atoms, 18 k-points): 16 s (bands at 16 k-points) and 52 s (with a search for the band edges over many further k-points) on 16 vCPUs.", "Together these used 58 vCPU-minutes."]}}